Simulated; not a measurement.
{"formula": "Cs2NpBr5Cl", "space_group": "I4mm", "property": "magnetic ground state among collinear orders", "method": {"name": "r²SCAN+U (U = 1 eV on Np)", "program": "dft", "known_error": "Our tests don't give its error for the magnetic order of a compound of Np or Pu, and it can choose the wrong order, or give one to a crystal that really has none."}, "notes": ["The moments are spins alone, and a site's is that within a sphere whose radius is about 0.4 of its atom's shortest bond.", "The values with spin–orbit coupling rest on a further run, with no atom moved and the spins started along c. All the others leave it out. A small change in an actinide's spin doesn't show that the coupling matters little.", "The moments on neptunium are the spins alone, without the orbital moment, which opposes the spin and is usually as large or larger. The real moments on neptunium, and their order, may be quite different, or they may vanish.", "With spin–orbit coupling a gap in r²SCAN+U is usually too narrow, so it needn't be nearer the real one than the gap without."], "caution": "Some of these results are doubtful; see the notes after them.", "structure": {"cell": {"a": 7.887, "c": 11.076}, "sites": [["Cs", "4b", 0, 0.5, 0], ["Np", "2a", 0, 0, 0.2484], ["Br", "2a", 0, 0, 0.4985], ["Br", "8c", 0.2485, 0.2485, 0.2503], ["Cl", "2a", 0, 0, 0.014]], "relaxed_in": "r²SCAN+U (U = 1 eV on Np)", "starting_structure": "a calculated one from the Alexandria database"}, "values": {"magnetic_order": "antiferromagnetic", "kind_of_order_is_decided_in_this_method": false, "net_moment_μB_per_formula_unit": 0.0, "site_moments_μB": {"Np": [2.9, -2.9]}, "with_spin_orbit": {"sizes_of_spin_moments_μB": {"Np": 2.76}}, "without_it_on_the_same_k_points": {"sizes_of_spin_moments_μB": {"Np": 2.9}}, "list_of_orders": [{"order": "the ground state's order (spins opposed in half of the Np–Np pairs at 7.86 Å)", "energy_meV_per_magnetic_atom": -0.5}, {"order": "spins opposed in all of the Np–Np pairs at 7.86 Å", "energy_meV_per_magnetic_atom": -0.4}, {"order": "parallel spins", "energy_meV_per_magnetic_atom": 0}, {"order": "no moments", "energy_meV_per_magnetic_atom": 2811}]}, "ground_state": {"method": "r²SCAN+U", "program": "dft", "energy_above_hull_meV_per_atom": 2}, "notes_on_the_results": {"notes": ["By their coarse meshes of k-points, the list's energies can be several meV off.", "The magnetic order is undecided, since the lowest states are too close to rank with confidence. One of them has a net moment of 3.0 μB per formula unit, and the values are for another. Spins are opposed in half of the Np–Np pairs at 7.86 Å and in all at 7.89 Å. The spins form alternating (110) layers, 5.6 Å apart. With its spins parallel, the net moment is 3.00 μB per formula unit, which counts the spin outside the spheres too. The spins lie 7.9 Å or more apart and hardly couple, so they would be paramagnetic at all but the lowest temperatures.", "This is the lowest state found from four collinear starts. The list's distances and energies, per Np, are from rougher runs with fewer k-points, on the structure relaxed from parallel spins. With the full k-points, and relaxed only where that promised a gain, this state lies 0.5 meV per Np below parallel spins. Relaxing this order promised next to no gain, so its structure is the one to which the parallel start relaxed. The gap depends on the order: in r²SCAN+U and on the same k-points, another state, with a net moment of 3.0 μB per formula unit, has a gap that is 0.14 eV narrower. In the list, the state at +2811 is a metal.", "The electrons with a U may settle in several states, and this is the lowest that a search found in this cell. A run that starts from free atoms' orbitals, with high parallel spins, ends instead in a metal. That lies 132 meV per atom above the lowest state that a search of the orbitals finds, with both on a starting guess that a learned potential had relaxed and DFT hadn't."]}}